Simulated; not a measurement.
{"formula": "KClO3", "space_group": "P2_1/m", "property": "band gap under pressure", "method": {"name": "r²SCAN, from cells of slightly less and more volume with the shape and atoms relaxed, at 0 K", "program": "dft", "known_error": "In our tests of r²SCAN on nine mostly stiff crystals without moments, the gap's dE/d ln V was on average 1.0 eV from the measured one and its dE/dP 7 meV per GPa, though a soft crystal's error per GPa can be many times that."}, "notes": ["The remaining notes are on the crystal's structure and ground state.", "The gap in r²SCAN is typically 20 to 30% too narrow, by our tests."], "caution": "Some of these results are doubtful; see the notes after them.", "values": {"gap_slope_with_pressure_meV_per_GPa": -49.5, "gap_slope_with_log_volume_eV": 0.89, "least_direct_gap_slope_with_log_volume_eV": 0.88, "hydrostatic_bulk_modulus_GPa": 18.0}, "structure": {"cell": {"a": 4.657, "b": 5.57, "c": 6.904, "beta": 107.95}, "sites": [["K", "2e", 0.1481, 0.25, 0.2896], ["Cl", "2e", 0.4469, 0.25, 0.8259], ["O", "2e", 0.7829, 0.25, 0.8808], ["O", "4f", 0.3385, 0.0351, 0.6949]], "relaxed_in": "r²SCAN", "starting_structure": "a measured one from the Crystallography Open Database"}, "ground_state": {"method": "r²SCAN", "program": "dft", "energy_above_hull_meV_per_atom": 105, "band_gap_eV": 5.95, "magnetic_order": "none"}, "notes_on_the_results": {"notes": ["With 2% less and more volume (steps of 0.02 in ln V), and the shape and atoms relaxed, the pressure changes by +0.38 and −0.34 GPa, which is a bulk modulus of 18.0 GPa. Each 1% of volume changes a by 0.26%, b by 0.23% and c by 0.62%, and the angles too.", "The r²SCAN gap changes by −18 meV when squeezed and by +18 meV when stretched, so dE/d ln V is 0.89 eV and dE/dP is −49.5 meV per GPa.", "The gap stays direct, so the least direct gap has nearly the same slope.", "A slope of under 1 eV in the volume is within the method's error, so even its sign is unsure."]}, "run_times": {"this_property": ["r²SCAN relaxation in a fixed cell, 9 runs (10 atoms, 216 k-points): from 7 s (2 steps) to 16 s (8 steps) on 16 vCPUs (AMD EPYC), summing to 1.8 min.", "r²SCAN single point with band energies, 3 runs (10 atoms): from 12 s (60 k-points, bands at 80 k-points) to 13 s (48 k-points, bands at 78 k-points) on 4 vCPUs (AMD EPYC), summing to 38 s.", "Together these used 31 vCPU-minutes."]}}